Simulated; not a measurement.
{"formula": "MgCuGa2", "space_group": "Cmcm", "property": "optical response and colour of a metal", "method": {"name": "r²SCAN", "program": "dft", "known_error": "In our tests on 21 metals, its reflectance near 633 nm missed the measured one by 4 percentage points in the median, but by 19 to 28 in copper, TiN and AuAl₂, and in an earlier test by 38 in VN."}, "notes": ["The spectrum is that of independent particles, without local fields or spin–orbit coupling. The free electrons' damping isn't calculated, but taken as 0.1 eV. The transitions between bands are smeared by 0.1 eV, and their lifetimes, which would smooth peaks and dips, are left out.", "A reflectance is a flat surface's at normal incidence, and the colour is that of its mirror reflection in daylight. They and ε are means over polarisations. The film is free-standing and has that mean ε, and the sunlight is AM1.5G. The sphere is far smaller than the wavelength, and a value for a range is a mean over photon energy. The dip is the lowest clear local minimum from 390 to 750 nm, and its place is only rough.", "r²SCAN puts the filled d bands of Cu too high, so any transitions from them begin too low, in a true metal by some tenths of an eV.", "The lowest plasmon is taken as the first energy at which ε₁ rises through zero with an ε₂ under 2, or under 5 if that zero is sharp. The strongest peak of energy loss can lie far higher. Over 8 eV ε₁ often grazes zero, so the plasmon can be many eV wide, and another zero could have counted. Its energy hasn't been tested against measurement."], "structure": {"cell": {"a": 4.058, "b": 9.305, "c": 6.741}, "sites": [["Mg", "4c", 0, 0.0727, 0.25], ["Cu", "4c", 0, 0.7866, 0.25], ["Ga", "8f", 0, 0.3635, 0.0544]], "relaxed_in": "r²SCAN", "starting_structure": "a calculated one from the Alexandria database"}, "values": {"unscreened_plasma_energy_of_free_electrons_eV": 6.32, "least_unscreened_plasma_energy_over_polarisations_eV": 5.8, "polarisation_of_plasmon_and_onset": "along a", "lowest_plasmon_eV": 14.29, "interband_onset_eV": null, "reflectance_percent": {"450 nm": 70, "550 nm": 66, "633 nm": 63, "650 nm": 63}, "permittivity_at_633_nm": {"ε1": -4.9, "ε2": 33}, "dip_in_reflectance": {"wavelength_nm": 720, "reflectance_percent": 62}, "interband_ε2": {"0.5 eV": 24, "0.75 eV": 33, "1 eV": 44, "1.25 eV": 44, "1.5 eV": 38, "2 eV": 32, "3 eV": 21, "5 eV": 4.5}, "plasmonic_quality_−ε1/ε2_at_633_nm": 0.15, "colour_CIELAB": {"L*": 85, "a*": -1, "b*": -4, "C*": 4}, "sunlight_absorbed_by_an_opaque_piece_percent": 31, "daylight_through_a_10_nm_film_percent": 11, "width_of_hyperbolic_range_eV": 0.0, "absorption_of_a_small_sphere_in_water_um2_per_um3": {"400 to 700 nm": 7.8, "700 to 1350 nm": 4.0}, "mean_interband_ε2_from_800_to_2500_nm": 38}, "ground_state": {"method": "r²SCAN", "program": "dft", "energy_above_hull_meV_per_atom": 0, "magnetic_order": "none"}, "notes_on_the_results": {"notes": ["The free electrons' plasma energy is 6.32 eV (7.1 along a, 5.8 along b and 5.9 along c). The plasmon is given for light polarised along a, where the crystal conducts best. That polarisation's ε₁ first rises through zero at 1.61 eV, but with an ε₂ of 15 that is too damped to count as a plasmon. The lowest zero that is sharp, or has little loss, is the plasmon at 14.29 eV.", "Up to 8 eV, the mean ε₂ of the transitions between bands has a local peak of 45 at 1.1 eV. For light polarised along a, the ε₂ of the transitions between bands is already over 1 at 0.3 eV, the lowest energy that is looked at, so no onset is given. A clear window, in which it stays under 1 just above the plasmon, is looked for only where the plasmon lies under 5 eV.", "At 633 nm, by axis, ε is 4.9 + 24i along a, −12 + 40i along b and −7.8 + 35i along c. Depending on the polarisation, it reflects 54% along a, 69% along b and 66% along c, a contrast of 16 points by the unrounded values.", "The absorption of a small sphere of it in water has no strong, clear peak between 0.5 and 5 eV, but rises to 80 μm² per μm³ by 5 eV. The sphere's plasmon needs ε₁ near −3.5 and a small ε₂.", "From 1.62 eV to 2.72 eV, ε₁ is negative for one polarisation and positive for another, and that is the widest of several such stretches. But to count as hyperbolic it has to be larger in size than ε₂ in both, and no such range is 0.05 eV wide. Within that stretch it comes nearest at 1.89 eV, where ε is 6.6 + 23i along a, −12 + 42i along b and −9.3 + 36i along c."]}, "run_times": {"this_property": ["r²SCAN single point with independent-particle optics (8 atoms, 540 k-points, 39 empty bands): 45 min on 4 vCPUs (AMD EPYC)."]}}